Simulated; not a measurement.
{"formula": "C9H13ClCuN2O3", "space_group": "P2_1", "property": "orbital make-up of the electronic states", "method": {"name": "r²SCAN+rVV10, with Löwdin's projections of the states", "program": "our DFT code", "known_error": "In our tests on 61 crystals, our DFT code and VASP agreed within 0.05 eV on a centre and 1 point on a share nine times in ten, but another choice of orbitals often changes a share by 10 to 60% of itself, and typically moves a centre by 0.1 eV, or by 0.3 for an early metal's d and 0.7 for a metal's p."}, "notes": ["Our DFT code projects the states on free atoms' orbitals, made orthogonal by Löwdin's method, and our own script averages over energy, so counts and shares are approximate.", "A shell's centre is the mean energy of the middle 80% of its filled states, over all its element's atoms, and its marks are the means around their 10% and 90% points. Its count includes its share of the bonds, so a formally empty shell has one too.", "Energies are from the valence-band top, and states are counted down to −12 eV. A shell may have gaps between its marks, so its centre is a mean and needn't be a level. Weight in a distant band can pull a mark far out, and the centre too.", "The shares of the highest filled and the lowest empty state are means over any states that are degenerate with them. Those within 0.3 eV can differ, since a flatter band nearby can outweigh that state.", "The rest of the states lies in shells that aren't named, such as most elements' outer s, or in no orbital, as between the atoms. Most metals' empty p shells aren't projected on, so their neighbours' counts and shares take in part of that weight.", "The remaining notes are on the crystal's structure and ground state.", "r²SCAN binds monovalent Cu in oxides too weakly against divalent Cu and the metal, by about 0.1 eV for each Cu atom in our test against measurement. So it makes Cu₂O unstable against CuO and Cu, though the real one is stable. r²SCAN binds monovalent Cu in halides too weakly against divalent Cu and the metal, by 0.3 to 0.5 eV for each Cu atom in our tests against measurement. So it makes the real CuCl, CuBr and CuI unstable, and halides with less Cu too stable.", "Without a U, the gap in r²SCAN+rVV10 of a compound with moments on an open d shell can be several times too narrow.", "r²SCAN+rVV10 can choose the wrong magnetic order, or give one to a crystal that really has none."], "caution": "Some of these results are doubtful; see the notes after them.", "values": {"filled_shells": {"N 2p": {"electrons_per_atom": 3.7, "centre_eV": -4.83, "lower_mark_eV": -9.7, "upper_mark_eV": -0.9}, "H 1s": {"electrons_per_atom": 0.6, "centre_eV": -6.26, "lower_mark_eV": -10.2, "upper_mark_eV": -3.2}, "Cu 3d": {"electrons_per_atom": 9.3, "centre_eV": -2.27, "lower_mark_eV": -4.3, "upper_mark_eV": -0.7}, "C 2p": {"electrons_per_atom": 2.7, "centre_eV": -5.58, "lower_mark_eV": -9.8, "upper_mark_eV": -2.1}, "O 2p": {"electrons_per_atom": 4.8, "centre_eV": -4.55, "lower_mark_eV": -8.6, "upper_mark_eV": -1.3}, "Cl 3p": {"electrons_per_atom": 5.7, "centre_eV": -2.03, "lower_mark_eV": -3.6, "upper_mark_eV": -0.7}}, "shares_within_0.3_eV_of_the_valence_band_top_percent": {"Cu 3d": 31, "N 2p": 26, "O 2p": 14, "Cl 3p": 14, "C 2p": 4, "H 1s": 2, "the rest": 9}, "shares_within_0.3_eV_of_the_conduction_band_bottom_percent": {"Cu 3d": 56, "N 2p": 17, "Cl 3p": 7, "O 2p": 6, "C 2p": 3, "H 1s": 1, "the rest": 9}, "shares_of_the_highest_filled_state_percent": {"Cu 3d": 31, "N 2p": 26, "Cl 3p": 17, "O 2p": 12, "C 2p": 4, "H 1s": 2, "the rest": 9}, "shares_of_the_lowest_empty_state_percent": {"Cu 3d": 57, "N 2p": 16, "O 2p": 6, "Cl 3p": 6, "C 2p": 3, "H 1s": 2, "the rest": 9}, "other_spins_edge_below_the_valence_band_top_eV": 0.26, "other_spins_edge_above_the_conduction_band_bottom_eV": 1.29, "top_and_bottom_have_opposite_spins": true}, "structure": {"cell": {"a": 3.914, "b": 19.2, "c": 7.167, "beta": 92.82}, "sites": [["N", "2a", 0.0045, 0, 0.2628], ["N", "2a", 0.2064, 0.1255, 0.214], ["H", "2a", -0.0406, 0.7908, 0.1598], ["H", "2a", 0.0712, 0.6612, 0.3617], ["H", "2a", 0.0871, 0.0247, 0.5496], ["H", "2a", 0.1349, 0.2804, 0.5482], ["H", "2a", 0.0877, 0.8953, 0.5616], ["H", "2a", 0.241, 0.3936, 1.009], ["H", "2a", 0.2319, 0.8046, 0.9755], ["H", "2a", 0.322, 0.5445, 0.5431], ["H", "2a", 0.2443, 0.9283, 0.8439], ["H", "2a", 0.3701, 0.8279, 0.2087], ["H", "2a", 0.3888, 0.2959, 0.2419], ["H", "2a", 0.4289, 0.1916, 0.0302], ["H", "2a", 0.4773, 0.9073, 0.5646], ["Cu", "2a", 0.2303, 0.0408, 0.0601], ["C", "2a", -0.0003, 0.8977, 0.0747], ["C", "2a", 0.0522, 0.5435, 0.5776], ["C", "2a", 0.0394, 0.1709, 0.505], ["C", "2a", 0.0833, 0.4343, 0.7444], ["C", "2a", 0.0665, 0.116, 0.3801], ["C", "2a", 0.153, 0.2363, 0.4551], ["C", "2a", 0.1524, 0.8258, 0.1076], ["C", "2a", 0.2929, 0.2455, 0.2821], ["C", "2a", 0.3171, 0.1887, 0.1654], ["O", "2a", 0.2243, 0.4002, 0.6178], ["O", "2a", 0.2281, 0.942, 0.9788], ["O", "2a", 0.2923, 0.8958, 0.6465], ["Cl", "2a", 0.4034, 0.5741, 0.1502]], "relaxed_in": "r²SCAN+rVV10", "starting_structure": "a measured one from the Crystallography Open Database"}, "ground_state": {"method": "r²SCAN+rVV10", "program": "our DFT code", "energy_above_hull_meV_per_atom": 185, "magnetic_order": "ferromagnetic", "kind_of_order_is_decided_in_this_method": false}, "notes_on_the_results": {"notes": ["What a shell has below the lowest energy that is counted, as in the 2s bands of N, O and F, is left out, so its count can be short. That limit may run through a band here, so the marks and centres of H 1s may depend on it.", "The remaining notes are on the crystal's structure and ground state.", "Its volume ends 5% smaller than in the measured structure from which it began. The calculation leaves out thermal and zero-point expansion.", "The magnetic order is undecided, since the lowest states are too close to rank with confidence.", "The gap depends on the order: in r²SCAN+rVV10 and on the same k-points, another state, with opposed spins and no net moment, has a gap that is 0.12 eV wider."]}, "run_times": {"this_property": ["Our DFT code, r²SCAN+rVV10 single point with density of states (58 atoms, 84 k-points, 336-point k-mesh for the density of states, spin-polarised): 12 min on 16 vCPUs (Intel Xeon)."]}}